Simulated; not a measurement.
{"formula": "Sr2MgZn2", "space_group": "P4/mbm", "property": "Bader charges", "method": {"name": "r²SCAN, with Bader's analysis of the density", "program": "our DFT code", "known_error": "In our tests on over 100 crystals, our DFT code's and VASP's mean charges of an element differed by 0.01 e in the median, and by about 0.3 e at most, in perchlorates, where our DFT code's match a calculation with all the electrons."}, "notes": ["A Bader charge is not an oxidation state: in a salt it's usually smaller, and in an alloy it also counts how the atoms share the space.", "Our own script averages the atoms' charges, and gives any maximum of the density on a bond between two like atoms of a non-metal or metalloid to those atoms.", "Electrons between the atoms, as in an electride, count as an atom's unless the density has a maximum there."], "caution": "The crystal's structure or ground state is in some doubt; see the notes after the results.", "values": {"mean_charges_e": {"Sr": 1.26, "Mg": 0.1, "Zn": -1.32}, "mean_basin_volumes_Å3": {"Sr": 22.5, "Mg": 29.7, "Zn": 36.9}}, "structure": {"cell": {"a": 8.195, "c": 4.421}, "sites": [["Sr", "4g", 0.1848, 0.6848, 0], ["Mg", "2b", 0, 0, 0.5], ["Zn", "4h", 0.3899, 0.8899, 0.5]], "relaxed_in": "r²SCAN", "starting_structure": "a calculated one from the Alexandria database"}, "ground_state": {"method": "r²SCAN", "program": "our DFT code", "energy_above_hull_meV_per_atom": 50, "magnetic_order": "none"}, "notes_on_the_results": {"notes": ["The remaining notes are on the crystal's structure and ground state.", "Another structure of this formula, one from Alexandria in space group C2/c, lies 41 meV per atom below the crystal."]}, "run_times": {"this_property": ["Our DFT code, r²SCAN single point with Bader charges (10 atoms, 300 k-points): 41 s on 4 vCPUs (Intel Xeon)."]}}